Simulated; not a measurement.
{"formula": "CuIrSiS4", "space_group": "Imma", "property": "Mössbauer parameters", "of": {"nucleus": "193Ir"}, "method": {"name": "r²SCAN", "program": "dft", "known_error": "These runs use's own PAW data, which differ from the ground state's."}, "notes": ["Spin–orbit coupling is left out, which can move the gradients at and beside Ir. In our tests it moved some heavy elements' by next to nothing, and Bi's in Bi₂Se₃ by over half.", "The remaining notes are on the crystal's structure and ground state.", "r²SCAN puts Cu's and Ag's filled d levels too high, so such a compound's gap is typically 0.6 to 1.1 eV too narrow, and can close."], "values": {"sites": {"Ir": {"isomer_shift_mm_per_s": -0.7, "quadrupole_splitting_mm_per_s": -1.37, "Vzz_1e21_V_per_m2": -8.53, "asymmetry": 0.52, "Vzz_axis": "at 42° to its shortest bond (to S)"}}}, "structure": {"cell": {"a": 6.84, "b": 7.052, "c": 9.648}, "sites": [["Cu", "4e", 0, 0.25, 0.6207], ["Si", "4c", 0.25, 0.25, 0.25], ["Ir", "4a", 0, 0, 0], ["S", "8h", 0, -0.02, 0.7559], ["S", "8i", 0.2284, 0.25, 0.0139]], "relaxed_in": "r²SCAN", "starting_structure": "a guess, made by putting other elements into a known structure and scaling its cell"}, "ground_state": {"method": "r²SCAN", "program": "dft", "energy_above_hull_meV_per_atom": 0, "magnetic_order": "none"}, "notes_on_the_results": {"notes": ["The parameters are for atoms at rest. Velocities are for the γ ray of 73 keV. The splitting has the sign of eQVzz, for the ground level's tabulated quadrupole moment Q of +751 mb (Stone, IAEA, INDC(NDS)-0833, 2021).", "By Löwdin's projections in the DFT code, Ir's d orbitals hold 7.87 electrons, and dxy + dx²−y² − (dxz + dyz)/2 − dz² is +0.01, with z along the axis of Vzz. These counts move charge from anions to cations, so they compare only between sites with like neighbours, and to about 0.03 electron. A positive imbalance makes Vzz more positive, but uneven p orbitals, which aren't counted, often outweigh it.", "The isomer shift is against Ir metal, from the density at the nucleus by a straight line that is fitted to the measured shifts of 7 sites. So few sites make the known error itself unsure, and five of them are complex ions, which we calculated in salts of our own choice."]}, "run_times": {"this_property": ["r²SCAN single point with electric field gradients (14 atoms, 192 k-points): 30 s on 4 vCPUs (Intel Xeon).", "r²SCAN single point (14 atoms, 192 k-points): 23 s on 4 vCPUs (AMD EPYC).", "Together these used 3.5 vCPU-minutes."]}}